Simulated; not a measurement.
{"formula": "AgSbO3", "space_group": "Fd-3m", "property": "phonon spectrum", "method": {"name": "harmonic phonons by finite displacements in r²SCAN", "program": "Our DFT code for the forces and phonopy 4.13 for the interpolation, with our own scripts for the force constants and sums", "known_error": "In our tests of r²SCAN, 11 of 136 crystals with a measured structure had an imaginary mode, and in 7 crystals whose lowest mode was at 20i to 73i cm⁻¹, VASP's lay within 9 cm⁻¹ of it."}, "notes": ["The force constants are from frozen waves at 3 distinct wavevectors, on a superlattice that is at least 14 Å across.", "The LO–TO splitting is from Born charges and ε∞ found by perturbation theory in our DFT code with r²SCAN.", "The zone's boundary is listed only where a wave doubles the cell.", "The dispersion's lines are in the reciprocal axes of the conventional cell, and run from Γ up to the wave that doubles the primitive cell. A point with * is interpolated, which is least sure for the lowest branches, and can make a real mode imaginary. At ζ = 0 the longitudinal modes have their shift for that direction.", "A negative frequency is an imaginary one.", "The values leave out spin–orbit coupling.", "The remaining notes are on the crystal's structure and ground state.", "r²SCAN puts Cu's and Ag's filled d levels too high, so such a compound's gap is typically 0.8 to 1.5 eV too narrow, and can close.", "With spin–orbit coupling a gap in r²SCAN is usually too narrow, so it needn't be nearer the real one than the gap without."], "caution": "Some of these results are doubtful; see the notes after them.", "values": {"has_imaginary_modes": true, "most_imaginary_frequency_cm-1": -39, "most_imaginary_at": "Γ", "highest_frequency_cm-1": 845, "optical_frequencies_at_gamma_cm-1": [-39, 25, 25, 25, 72, 72, 76, 76, 76, 97, 97, 97, 153, 153, 153, 167, 167, 167, 181, 181, 224, 224, 224, 254, 254, 254, 275, 275, 275, 308, 308, 315, 315, 315, 331, 418, 418, 418, 445, 445, 445, 449, 449, 454, 492, 618, 618, 618, 702, 702, 702, 766, 766, 766, 824, 824, 824], "frequencies_at_zone_boundary_cm-1": {"L": [-32, 10, 23, 23, 60, 60, 74, 74, 78, 85, 85, 91, 91, 95, 96, 148, 148, 149, 149, 164, 178, 178, 196, 220, 220, 230, 251, 251, 265, 275, 275, 280, 299, 299, 306, 321, 388, 388, 391, 391, 420, 420, 441, 455, 455, 459, 483, 499, 618, 662, 662, 688, 688, 738, 738, 763, 766, 833, 833, 840], "X": [-21, -21, 14, 14, 25, 25, 75, 75, 75, 75, 80, 80, 94, 94, 152, 152, 154, 154, 160, 160, 178, 178, 196, 196, 219, 219, 238, 238, 280, 280, 293, 293, 295, 295, 322, 322, 394, 394, 399, 399, 400, 400, 437, 437, 471, 471, 488, 488, 641, 641, 667, 667, 709, 709, 749, 749, 806, 806, 843, 843]}, "dispersion_cm-1": {"(ζ, 0, 0)": {"ζ = 0": [-39, 0, 0, 0, 25, 25, 25, 72, 72, 76, 76, 76, 97, 97, 103, 153, 153, 153, 167, 167, 167, 181, 181, 224, 224, 254, 254, 254, 257, 275, 275, 275, 308, 308, 315, 315, 317, 331, 418, 418, 445, 445, 445, 449, 449, 454, 492, 493, 618, 618, 618, 702, 702, 766, 766, 766, 776, 824, 824, 824], "ζ = 1/2*": [-35, 17, 23, 23, 50, 50, 70, 77, 78, 78, 81, 82, 93, 93, 123, 123, 127, 152, 157, 176, 176, 178, 206, 211, 211, 240, 251, 253, 271, 273, 273, 288, 288, 314, 318, 318, 347, 361, 406, 406, 427, 432, 443, 443, 459, 468, 484, 495, 625, 625, 650, 690, 690, 751, 756, 756, 787, 820, 834, 834], "ζ = 1": [-21, -21, 14, 14, 25, 25, 75, 75, 75, 75, 80, 80, 94, 94, 152, 152, 154, 154, 160, 160, 178, 178, 196, 196, 219, 219, 238, 238, 280, 280, 293, 293, 295, 295, 322, 322, 394, 394, 399, 399, 400, 400, 437, 437, 471, 471, 488, 488, 641, 641, 667, 667, 709, 709, 749, 749, 806, 806, 843, 843]}, "(ζ, ζ, 0)": {"ζ = 0": [-39, 0, 0, 0, 25, 25, 25, 72, 72, 76, 76, 76, 97, 97, 103, 153, 153, 153, 167, 167, 167, 181, 181, 224, 224, 254, 254, 254, 257, 275, 275, 275, 308, 308, 315, 315, 317, 331, 418, 418, 445, 445, 445, 449, 449, 454, 492, 493, 618, 618, 618, 702, 702, 766, 766, 766, 776, 824, 824, 824], "ζ = 1/2*": [-32, 9, 23, 23, 56, 69, 74, 76, 76, 79, 83, 92, 92, 112, 113, 120, 125, 149, 165, 167, 175, 179, 198, 211, 220, 238, 252, 254, 260, 275, 279, 284, 296, 299, 313, 318, 374, 379, 401, 407, 418, 421, 427, 454, 459, 468, 482, 497, 629, 636, 662, 692, 704, 717, 742, 759, 786, 824, 834, 842], "ζ = 1": [-21, -21, 14, 14, 25, 25, 75, 75, 75, 75, 80, 80, 94, 94, 152, 152, 154, 154, 160, 160, 178, 178, 196, 196, 219, 219, 238, 238, 280, 280, 293, 293, 295, 295, 322, 322, 394, 394, 399, 399, 400, 400, 437, 437, 471, 471, 488, 488, 641, 641, 667, 667, 709, 709, 749, 749, 806, 806, 843, 843]}, "(ζ, ζ, ζ)": {"ζ = 0": [-39, 0, 0, 0, 25, 25, 25, 72, 72, 76, 76, 76, 97, 97, 103, 153, 153, 153, 167, 167, 167, 181, 181, 224, 224, 254, 254, 254, 257, 275, 275, 275, 308, 308, 315, 315, 317, 331, 418, 418, 445, 445, 445, 449, 449, 454, 492, 493, 618, 618, 618, 702, 702, 766, 766, 766, 776, 824, 824, 824], "ζ = 1/4*": [-36, 19, 23, 23, 43, 43, 73, 73, 76, 79, 79, 79, 100, 100, 119, 123, 135, 135, 168, 168, 182, 182, 188, 220, 220, 244, 257, 257, 263, 270, 270, 277, 298, 298, 318, 320, 351, 351, 411, 411, 431, 431, 443, 454, 454, 457, 487, 497, 618, 635, 635, 699, 699, 752, 752, 766, 769, 829, 829, 833], "ζ = 1/2": [-32, 10, 23, 23, 60, 60, 74, 74, 78, 85, 85, 91, 91, 95, 96, 148, 148, 149, 149, 164, 178, 178, 196, 220, 220, 230, 251, 251, 265, 275, 275, 280, 299, 299, 306, 321, 388, 388, 391, 391, 420, 420, 441, 455, 455, 459, 483, 499, 618, 662, 662, 688, 688, 738, 738, 763, 766, 833, 833, 840]}}, "density_of_states": {"bin_width_cm-1": 50, "percent_of_modes": [5, 15, 6, 9, 7, 10, 5, 4, 8, 7, 0, 0, 3, 4, 4, 3, 5], "percent_imaginary": 2.4}, "mean_frequency_cm-1": null, "zero_point_energy_meV_per_atom": null, "vibrational_entropy_J_per_K_mol_atoms": null, "isochoric_heat_capacity_J_per_K_mol_atoms": null}, "structure": {"origin_choice": 2, "cell": {"a": 10.285}, "sites": [["Ag", "16c", 0, 0, 0], ["Sb", "16d", 0.5, 0.5, 0.5], ["O", "48f", 0.4257, 0.125, 0.125]], "relaxed_in": "r²SCAN", "starting_structure": "a measured one from the Crystallography Open Database"}, "ground_state": {"method": "r²SCAN", "program": "our DFT code", "energy_above_hull_meV_per_atom": 0, "magnetic_order": "none"}, "notes_on_the_results": {"notes": ["There are imaginary modes at 3 of the 3 wavevectors that were calculated. The lowest calculated mode is 39i cm⁻¹ at Γ. It has 100% of its kinetic energy on Ag. Ag moves furthest. So the crystal would distort at 0 K, unless zero-point motion prevents it. Heat can make such a structure stable, which harmonic phonons can't show.", "The optical frequencies at Γ are without the shift of the longitudinal modes, which takes none above the highest.", "The sums over the modes don't count as values, since they need every mode to be real. With every imaginary mode, which is 2.4% of all, taken as a real one of the same size, the sums over the zone give a mean frequency of 330 cm⁻¹, a zero-point energy of 61.3 meV per atom, and at 298 K an entropy of 26.0 and a heat capacity of 19.5 J/(K·mol of atoms). The lowest gap in the spectrum runs from 499 to 618 cm⁻¹."]}, "run_times": {"this_property": ["Our DFT code, r²SCAN single point (20 atoms, 6×6×6 k-mesh): 23 s on 4 vCPUs (AMD EPYC).", "Our DFT code, r²SCAN single point, 18 runs: from 26 s (20 atoms, 6×6×6 k-mesh) to 2.4 min (40 atoms, 108 k-points) on 16 vCPUs (AMD EPYC), summing to 21 min.", "Our DFT code, r²SCAN DFPT permittivity and Born charges with their ground state (20 atoms, 5×5×5 k-mesh, further k-points of its own for the field's response): 56 s on 16 vCPUs (AMD EPYC).", "phonopy, phonon spectrum and thermal properties from given force constants (20 atoms): 6 s on 4 vCPUs (Intel Xeon).", "phonopy, phonon density of states from given force constants (20 atoms): 2 s on 4 vCPUs (Intel Xeon).", "phonopy, phonon dispersion from given force constants (20 atoms): 2 s on 4 vCPUs (Intel Xeon).", "Together these used 5.8 vCPU-hours."]}}